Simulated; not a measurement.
{"material": "amorphous Bi₅₇La₄₃ oxide", "family": "optical oxide films and glasses", "design": {"base": "Bi", "second": "La", "second_percent": 43, "third": null, "third_percent": 0, "fourth": null, "fourth_percent": 0}, "nominal_atomic_percent": {"Bi": 22.8, "La": 17.2, "O": 60.0}, "method": "One cell of this glass, which learned potentials quenched from the melt and DFT then relaxed. One cell's values scatter about the glass's. Springs kept the hot anions from pairing. So fast a quench leaves more disorder than a real glass has, and the composition may really crystallise or unmix. VASP then calculated the cells in r²SCAN+rVV10 at one k-point, without spin. A cell counts as relaxed if no force is over 0.15 eV/Å. A learned potential proposes how the ions follow a strain or a field, and directions in which it slides are pinned. That can leave one cell's modulus a fifth too high. The moduli are Voigt's averages, an upper bound. Neighbours are counted within 1.32 times the cation's usual distance to its three nearest anions, and their means are over the cations. The mean bond length averages each kind of bond's median. The formation energy is from the elements' crystals and molecules, whose runs had their own cutoff and k-meshes, with no correction. ε∞ and the Born charges are plain r²SCAN's. ε∞ and the Born charges are from our DFT code, by perturbation theory on a 3×3×3 mesh, and the ions' part of κ from its r²SCAN+rVV10 forces at one k-point. For the charges and the ions' part, our DFT code first relaxed each cell's atoms and volume again, in r²SCAN+rVV10. ε∞, the other values and any relaxed structure shown are of the cells as VASP had relaxed them. The spectrum is VASP's r²SCAN+U, with a U of 3 eV on La's 4f shell, in Dudarev's form. It is of independent electrons on a 2×2×2 mesh, with the empty bands raised by HSE06's shift from r²SCAN+U's levels. Tauc's line is fitted where α is 30,000 to 200,000 per cm, and no gap is given where it ends well below the cells' lowest transitions. The index is at 633 nm, from our DFT code's ε∞, with that spectrum's dispersion.", "check_against_measurements": {"summary": "Against measurements on dense films and bulk glasses of oxides and oxynitrides, this method's mean error, and its root-mean-square error in a change, were: density 1% low and 5% (45 cases); Young's modulus 18% low and 21% (29 cases); index 1% high and 3% (34 cases); dielectric constant κ 3% low and 37% (76 cases); Tauc gap 13% low and 23% (31 cases, and 1 with no value). Over amorphous materials of all sorts, they were 1% high and 2% for 50 bond lengths, and 1% high and 13% for 53 coordination numbers. No formation energy or thermal conductivity was compared. Those cases had ε∞, the Born charges and the forces from VASP, so the index and κ with our DFT code's haven't been compared with measurements. Those cases had no U on La, so the Tauc gap and the index with it haven't been compared with measurements.", "properties": {"density": {"bar": "met", "least_change_taken_as_resolved": "12%"}, "Young's modulus": {"bar": "missed, with an error in a change of 21% (23% among films), against a bar of 11% and 64% for predicting no change", "least_change_taken_as_resolved": "26%"}, "refractive index": {"bar": "missed, with an error in a change of 4.1% among films, against a bar of 3.5% and 19% for predicting no change", "least_change_taken_as_resolved": "7%"}, "dielectric constant κ": {"bar": "missed, with an error in a change of 37% (45% among films), against a bar of 15% and 90% for predicting no change", "least_change_taken_as_resolved": "57%"}, "Tauc gap": {"bar": "missed, with an error in a change of 23%, against a bar of 9% and 39% for predicting no change", "least_change_taken_as_resolved": "26%"}, "mean bond length": {"bar": "missed, with an error in a change of 2.7% among films, against a bar of 2% and 22% for predicting no change", "least_change_taken_as_resolved": "4%"}, "mean coordination number": {"bar": "missed, with an error in a change of 13% (15% among films), against a bar of 10% and 69% for predicting no change", "least_change_taken_as_resolved": "17%"}}}, "known_limit": "In the comparison with measurements, five of nine films with much La or Zr had a calculated κ of 1.6 to 1.8 times the measured one, though two of LaLuO₃ had a third too little. So a rise in κ that comes from adding either may not be real.", "atoms_in_the_cell": {"Bi": 23, "La": 17, "O": 60}, "density_g_per_cm3": 6.877, "youngs_modulus_gpa": null, "mean_coordination": 5.375, "mean_bond_length_angstrom": 2.354, "formation_energy_ev_per_atom": -2.284, "static_dielectric_constant": 19.256, "refractive_index": 2.163, "tauc_gap_ev": 3.104, "bulk_modulus_gpa": null, "shear_modulus_gpa": null, "electronic_dielectric_constant": 4.394, "hse06_gap_between_levels_at_gamma_ev": 3.402, "failures": [], "structure_from_the_learned_potential": {"cubic_cell_side_angstrom": 12.723, "positions_angstrom": {"Bi": [[1.613, 6.838, 2.056], [4.65, 12.28, 10.994], [6.098, 1.67, 0.393], [2.282, 9.554, 5.271], [7.732, 6.2, 12.646], [11.616, 10.005, 5.863], [10.154, 9.288, 0.451], [10.863, 10.189, 9.895], [3.094, 4.761, 12.127], [11.5, 0.71, 4.471], [9.23, 6.885, 6.61], [6.165, 5.724, 9.141], [7.35, 1.692, 9.031], [6.591, 4.174, 5.747], [3.036, 7.312, 8.712], [8.33, 8.587, 3.568], [1.623, 10.632, 8.952], [1.436, 2.823, 5.637], [5.502, 11.1, 4.053], [0.176, 1.459, 11.602], [6.744, 10.482, 0.415], [9.744, 4.167, 9.488], [2.842, 0.816, 1.382]], "La": [[2.889, 5.93, 5.651], [4.443, 3.904, 2.881], [4.358, 8.55, 11.722], [11.445, 5.614, 0.108], [9.648, 2.146, 12.549], [0.414, 3.261, 2.066], [9.74, 3.065, 6.308], [9.059, 4.927, 2.984], [5.964, 8.689, 6.711], [7.688, 1.457, 3.631], [8.146, 11.45, 6.654], [0.907, 8.251, 11.749], [11.247, 0.394, 7.922], [5.177, 7.547, 2.174], [7.735, 8.693, 10.023], [12.086, 6.52, 4.434], [12.064, 6.944, 8.6]], "O": [[10.079, 8.346, 9.287], [10.73, 2.556, 8.56], [12.428, 12.119, 5.811], [1.339, 7.891, 4.474], [2.594, 9.834, 10.826], [5.472, 12.34, 0.3], [11.605, 5.084, 2.537], [4.553, 5.427, 0.732], [8.752, 0.263, 8.394], [8.978, 9.979, 11.612], [0.238, 12.123, 9.281], [7.249, 9.898, 8.155], [12.395, 6.514, 10.888], [5.636, 10.943, 6.104], [11.942, 3.151, 12.619], [6.727, 3.886, 3.655], [1.485, 6.317, 7.709], [9.742, 0.49, 5.685], [3.423, 1.049, 12.12], [6.271, 0.817, 10.769], [9.603, 2.826, 3.812], [9.842, 7.07, 4.105], [3.935, 6.234, 3.598], [0.773, 4.727, 4.964], [4.355, 6.022, 7.67], [12.576, 7.619, 1.128], [1.38, 5.207, 0.582], [11.707, 9.572, 11.869], [9.318, 4.437, 0.589], [11.927, 2.129, 5.962], [8.13, 3.797, 8.204], [8.482, 2.549, 10.602], [11.086, 0.577, 11.651], [10.494, 5.311, 7.664], [0.84, 9.762, 6.765], [0.748, 1.021, 0.879], [2.814, 7.966, 0.841], [5.92, 10.386, 11.205], [10.508, 10.747, 7.439], [3.448, 3.709, 4.968], [9.619, 7.263, 0.137], [7.407, 6.858, 2.692], [1.015, 1.898, 3.845], [3.508, 8.388, 6.428], [7.899, 6.206, 10.52], [7.99, 1.228, 1.21], [11.494, 7.778, 6.392], [7.235, 6.825, 7.747], [0.156, 9.192, 9.447], [8.516, 5.068, 5.488], [2.945, 6.565, 10.927], [2.746, 2.92, 1.538], [5.372, 1.641, 2.408], [6.695, 8.125, 12.573], [8.175, 8.919, 5.636], [5.986, 9.021, 3.969], [5.449, 7.666, 9.72], [7.392, 2.288, 5.9], [4.978, 9.706, 1.186], [7.426, 11.84, 4.132]]}}, "structure_relaxed_by_dft": {"cubic_cell_side_angstrom": 12.52, "positions_angstrom": {"Bi": [[1.608, 6.672, 2.192], [4.23, 12.076, 10.65], [5.879, 1.861, 0.303], [2.08, 9.462, 5.097], [7.556, 6.042, 12.404], [11.028, 9.702, 5.82], [10.015, 9.11, 0.531], [10.771, 9.896, 9.774], [3.115, 4.588, 11.995], [11.427, 0.364, 4.8], [8.951, 6.617, 6.459], [5.949, 5.681, 8.775], [6.985, 1.988, 9.0], [6.627, 3.725, 5.743], [2.883, 7.286, 8.672], [8.182, 8.451, 3.569], [1.596, 10.512, 8.751], [1.977, 2.678, 5.381], [5.277, 10.699, 3.62], [0.415, 1.556, 11.68], [6.715, 10.934, 0.488], [9.345, 4.315, 9.774], [2.849, 0.555, 1.384]], "La": [[2.977, 5.957, 5.616], [4.335, 3.594, 2.843], [4.385, 8.564, 11.601], [11.336, 5.519, 0.185], [9.503, 2.078, 0.181], [0.097, 3.092, 2.465], [9.99, 3.007, 6.528], [8.865, 4.724, 2.926], [5.9, 8.808, 6.651], [7.641, 1.09, 3.361], [8.061, 11.618, 6.698], [1.014, 8.141, 11.622], [10.803, 0.518, 9.013], [5.146, 7.314, 2.108], [7.59, 8.689, 10.007], [11.873, 6.093, 4.829], [11.814, 6.632, 8.556]], "O": [[9.904, 8.067, 9.299], [10.604, 2.815, 8.839], [11.224, 0.934, 6.774], [1.183, 7.675, 4.57], [2.652, 9.792, 10.572], [4.987, 12.389, 0.202], [11.328, 5.053, 2.701], [4.645, 5.192, 0.766], [8.39, 0.484, 8.623], [8.891, 9.975, 11.513], [0.298, 11.921, 9.438], [7.191, 9.932, 8.102], [12.397, 6.312, 10.783], [6.045, 11.028, 5.643], [11.733, 3.146, 0.189], [6.627, 3.649, 3.614], [1.317, 6.352, 7.489], [9.411, 12.372, 4.684], [2.466, 0.132, 11.842], [5.657, 1.256, 10.582], [9.29, 2.409, 2.484], [9.567, 6.85, 4.313], [3.823, 6.034, 3.465], [1.17, 4.524, 4.741], [3.971, 5.748, 7.759], [12.432, 7.475, 1.085], [1.544, 4.881, 0.903], [11.593, 9.408, 11.754], [9.163, 4.434, 0.447], [11.556, 2.44, 4.496], [8.124, 3.988, 8.103], [8.128, 2.795, 10.653], [11.027, 0.706, 11.42], [10.93, 5.138, 6.746], [0.582, 10.146, 6.417], [0.694, 1.065, 1.201], [2.872, 7.827, 0.954], [5.672, 10.441, 11.0], [10.257, 10.721, 7.443], [3.847, 3.643, 5.291], [9.448, 7.148, 0.002], [7.425, 6.683, 2.43], [2.223, 2.219, 3.371], [3.419, 8.466, 6.367], [7.747, 6.131, 10.187], [7.647, 0.682, 0.756], [11.167, 7.79, 6.523], [6.67, 6.506, 6.964], [0.221, 8.929, 9.236], [8.528, 4.651, 5.367], [2.996, 6.57, 10.825], [3.475, 2.486, 0.73], [5.38, 1.452, 2.455], [6.523, 7.947, 12.211], [8.239, 8.748, 5.692], [5.937, 8.643, 4.032], [5.369, 7.711, 9.259], [7.67, 1.879, 5.825], [5.136, 9.686, 1.433], [7.107, 11.232, 2.843]]}}, "notes_on_the_results": {"why_null": "Values of youngs_modulus_gpa, bulk_modulus_gpa and shear_modulus_gpa that aren't known to be sound are left out."}, "run_times": ["r²SCAN response to a field in our DFT code, 8 runs (100 atoms): 41 to 66 s each on one H100.", "r²SCAN+rVV10 relaxation in our DFT code, 4 runs (100 atoms): 102 to 308 s each on 8 vCPUs (AMD EPYC, Intel Xeon).", "r²SCAN+rVV10 force constants in our DFT code, along moves proposed by the learned potential PET-MAD-S 1.6, 4 runs (100 atoms): 169 to 992 s each on 8 vCPUs (AMD EPYC, Intel Xeon)."]}